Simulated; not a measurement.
{"series": "Selective deposition: each precursor, with no inhibitor, on two surfaces. The first is bare Ru(0001), and the second is dried amorphous SiO₂, with strained, exposed Si and 1.4 free OH per nm²", "what_changes": "the precursor", "about": "These values are gathered from the members' own records, and the series may have further members that aren't given here. A pair of members is compared in the methods that have both. The methods disagree on it if two put it in opposite orders, each by more than any stated margin, and it's otherwise too close to tell if one is within that margin. Signs are counted likewise. A percentage is null where the mean size is within the margin. Agreement between methods doesn't show that they're right.", "quantities": [{"quantity": "the precursor's binding energy on the first clean surface less that on the second, in eV, which is negative where the first binds it more strongly", "methods_and_checks": ["Plane-wave PAW DFT, on periodic slabs. Learned potentials quenched any glass and proposed the poses and paths, and r²SCAN+rVV10 refined the lowest, so it gives the structures, bond lengths and charges. The other functionals' energies are single points on those structures, with hybrids only where the slab has a gap. A lower pose or path may exist, and only a few sorts of first reaction were searched. This method's transition states missed our check against measurements: r²SCAN+rVV10 put 18 of 19, mostly of small molecules on silicon and metals, lower against the gas than experiments do, and was off by 0.38 eV on average (76% of their mean size, or 3.7 decades in a rate at 250 °C), and rev-vdW-DF2 by 0.30 eV (59%). A second check judged r²SCAN+rVV10's mean errors by pass marks that we fixed beforehand. Its measurements are mostly of small molecules, and its desorptions mostly of weakly bound ones, near 200 K. The 55 free-energy barriers to desorption from metals were 22% off, mostly too high, which passes, but is no better than guessing one value for all (rev-vdW-DF2 was 30% off, mostly too low, and misses). Without Au and Ag r²SCAN+rVV10's error is 32%, which would miss. The 31 on bare oxides and graphite were 18% off, which passes (rev-vdW-DF2 was 29% off, and misses). The 20 prefactors of desorption were 1.5 decades off, mostly too high, which only just passes, but is no better than guessing one value for all. The 16 free-energy barriers to a first reaction on metals were 26% off, mostly too low, which misses (rev-vdW-DF2 was 26% off, mostly too low, and misses). The 14 free-energy barriers to a layer's decomposition on metals were 51% off, mostly too high, which misses, and is no better than guessing one value for all (rev-vdW-DF2 was 50% off, and misses). The worst was four times too high, in a perfect layer that left its fragments no free site, and 3 more layers gave no value. The 10 chances that a precursor reacts at a collision were 4.2 decades off, too high in 8, which misses, and is no better than guessing one value for all (rev-vdW-DF2 was 4.0 decades off, too high in 8, and misses). About half of those references are our estimates from the dose that saturates a face, whereas the calculation is for its best site. The 12 chances that H₂ or CH₄ reacts at a collision with a metal were 1.6 decades off, too high in 12, which passes (rev-vdW-DF2 was 1.0 decades off, too high in 10, and passes). The 43 full layers' densities were 27% off, which misses. On metals the outcome was right for 42 of 43 molecules that react on heating, and 18 of 27 that leave whole, which misses. Another 5 of its slowest cases hadn't ended. No rate was checked for a precursor of Mo, Ru or Hf, on a native oxide, or for any precursor on a layer. These are calculated steps on ideal slabs, and no forecast of whether or where a film grows, even where the methods agree. A rule that we built on such steps called 22 of 50 published cases of selective deposition rightly (44%), where always saying “no selectivity” gets 25."], "members": [{"member": "Ru(PhEt)(Et-chd) [(1-ethyl-1,4-cyclohexadiene)(ethylbenzene)ruthenium]", "note": "Its binding on Ru(0001) has these doubts. The bound molecule comes within 2.3 Å of its periodic image, so its energy includes that contact. The bound molecule has a bond far longer than in the gas (Ru–C, by 91%), so it's only loosely called whole. Its binding, and the barriers that count from it, are those of a molecule that has already opened or partly come apart. Its binding on dried SiO₂ has these doubts. The lowest pose, at -1.14 eV in r²SCAN+rVV10, has one of the molecule's own bonds open. It isn't taken as the bound molecule, as a reaction's path opens such a bond on its way. That can be easy, and a molecule that settles in that pose is held more firmly, and may face higher barriers, than is given. ", "r²SCAN+rVV10": -2.4, "rev-vdW-DF2": -1.95, "optB88-vdW": -1.56}, {"member": "Ru(tmm)(CO)₃ [tricarbonyl(trimethylenemethane)ruthenium]", "note": "Its binding on Ru(0001) has these doubts. The bound molecule has a bond far longer than in the gas (Ru–C, by 61%), so it's only loosely called whole. Its binding, and the barriers that count from it, are those of a molecule that has already opened or partly come apart.", "r²SCAN+rVV10": -3.46, "rev-vdW-DF2": -2.98, "optB88-vdW": -2.31}, {"member": "RuO₄ [ruthenium tetroxide]", "note": "Its binding on Ru(0001) has these doubts. The search for poses also met a reacted state (RuO₄ → RuO₂* + O* + O*) at about -6.7 eV in r²SCAN+rVV10, below the bound molecule and every product on the surface that is given. No path to it is given, so the molecule may be held more firmly than these values and rates suggest. One of its paths starts from a minimum at about -5.3 eV in r²SCAN+rVV10, which lies below the bound molecule but wasn't counted as whole. A molecule that settles there is held more firmly, and may face higher barriers, than is given.", "rev-vdW-DF2": -3.45, "optB88-vdW": -3.34}]}]}